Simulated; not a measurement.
{"formula": "YZrF7", "space_group": "P2_1", "property": "Seebeck coefficient against doping and temperature", "of": {"carriers": "holes"}, "method": {"name": "Boltzmann equation at a constant relaxation time, on HSE06's bands with spin–orbit coupling, as our own script fitted them to its levels and r²SCAN's", "program": "The DFT code and BoltzTraP2 26.3.1", "known_error": "In our only tests with gaps over 1 eV in r²SCAN, on three oxides and TiCoSb, whose gaps reach 2.2 eV, it fell short of all 14 measured coefficients, typically by a third. Our checks add no k-points between the lines that a note describes, so a value can occasionally be off by several times what they show, above all where many bands cross near an edge, as in a supercell."}, "notes": ["Each mass is that of one parabolic band with as many holes and the same conductivity or Seebeck coefficient.", "While one sign of carrier conducts, the coefficient depends on how the relaxation time changes with energy, and not on its length. The second set of values has scattering in proportion to the density of states, which in doped crystals missed measurements by more, nearly always falling short, and sometimes had the wrong sign.", "Doping only moves the Fermi level in the static crystal's bands, which is crude at 10²¹ per cm³. Phonon drag and polarons are left out, and whether the crystal can be so doped or so heated isn't calculated.", "The remaining notes are on the crystal's structure and ground state.", "The gap of a halide in r²SCAN is typically 25 to 35% too narrow, by our tests."], "caution": "Some of these results are doubtful; see the notes after them.", "values": {"net_doping_per_cm3": [1e+18, 1e+19, 1e+20, 1e+21], "seebeck_coefficient_microvolt_per_K": {"300 K": [754, 555, 356, 152], "600 K": [798, 600, 401, 201], "900 K": [845, 647, 448, 252]}, "seebeck_coefficient_with_scattering_by_density_of_states_microvolt_per_K": {"300 K": [756, 558, 359, 154], "600 K": [813, 615, 417, 220], "900 K": [890, 692, 494, 302]}, "seebeck_coefficient_by_axis_microvolt_per_K": {"best conducting": {"300 K": [754, 556, 357, 151], "600 K": [794, 596, 397, 196], "900 K": [840, 642, 443, 247]}, "second": {"300 K": [748, 549, 352, 177], "600 K": [847, 649, 451, 257], "900 K": [880, 682, 484, 286]}, "third": {"300 K": [null, null, null, null], "600 K": [null, null, null, null], "900 K": [937, 739, 541, 350]}}, "conductivity_over_relaxation_time_1e18_per_ohm_m_s": {"300 K": [0.0016, 0.016, 0.16, 1.4], "600 K": [0.00092, 0.0092, 0.091, 0.82], "900 K": [0.00066, 0.0066, 0.066, 0.61]}, "conductivity_over_relaxation_time_by_axis_1e18_per_ohm_m_s": {"best conducting": {"300 K": [0.0045, 0.045, 0.45, 4.0], "600 K": [0.0025, 0.025, 0.25, 2.2], "900 K": [0.0018, 0.018, 0.18, 1.6]}, "second": {"300 K": [0.00025, 0.0025, 0.024, 0.19], "600 K": [0.00018, 0.0018, 0.018, 0.18], "900 K": [0.00016, 0.0016, 0.016, 0.16]}, "third": {"300 K": [null, null, null, null], "600 K": [null, null, null, null], "900 K": [3.7e-05, 0.00037, 0.0036, 0.036]}}, "fermi_level_below_the_valence_band_top_eV": {"300 K": [-0.19, -0.13, -0.07, 0.0], "600 K": [-0.42, -0.3, -0.18, -0.05], "900 K": [-0.66, -0.48, -0.3, -0.12]}, "conductivity_mass_in_electron_masses": {"300 K": [17, 17, 18, 20], "600 K": [31, 31, 31, 34], "900 K": [43, 43, 43, 46]}, "seebeck_mass_in_electron_masses": {"300 K": [7.5, 7.5, 7.4, 6.2], "600 K": [5.3, 5.3, 5.3, 4.9], "900 K": [5.1, 5.1, 5.1, 5.0]}, "highest_power_factor_over_relaxation_time_1e10_W_per_m_K2_s": {"300 K": 3.5, "600 K": 3.3, "900 K": 3.9}, "doping_at_that_power_factor_per_cm3": {"300 K": 6e+20, "600 K": 1e+21, "900 K": 1e+21}, "seebeck_coefficient_at_that_power_factor_microvolt_per_K": {"300 K": 201, "600 K": 201, "900 K": 252}, "gap_of_these_bands_eV": 8.41}, "structure": {"cell": {"a": 6.038, "b": 5.767, "c": 8.218, "beta": 103.09}, "sites": [["Y", "2a", 0.1521, 0, 0.1869], ["Zr", "2a", 0.316, 0.9925, 0.7258], ["F", "2a", 0.0378, 0.2933, 0.0179], ["F", "2a", 0.0686, 0.2314, 0.7087], ["F", "2a", 0.1004, 0.721, 0.7095], ["F", "2a", 0.2657, -0.0017, 0.4759], ["F", "2a", 0.3626, 0.9909, 0.9755], ["F", "2a", 0.4375, 0.2535, 0.265], ["F", "2a", 0.4311, 0.7294, 0.2541]], "relaxed_in": "r²SCAN", "starting_structure": "a calculated one from the Materials Project"}, "ground_state": {"method": "r²SCAN", "program": "dft", "energy_above_hull_meV_per_atom": 19, "magnetic_order": "none"}, "notes_on_the_results": {"notes": ["The holes are so heavy that they may hop rather than move in bands, which the calculation assumes.", "The bands are r²SCAN's, corrected by a fit to HSE06's own levels at 36 k-points. Near the edges the fit misses a point that is left out of it by about 1 meV, on average.", "The bands have a gap of 8.41 eV, against a gap of 6.87 eV in r²SCAN with spin–orbit coupling.", "Within 0.3 eV of their top, the valence bands have maxima at the zone-boundary point k = (0.5, 0, −0.5) (one valley), at the zone-boundary point k = (0, 0.5, 0.5) (one valley, 0.11 eV lower) and at Γ (one valley, 0.19 eV lower). Here k is in the reciprocal axes of the conventional cell. Valleys with a barrier of under 15 meV between them count as one. Where two bands cross, the interpolation can make the crossing look like a valley.", "The sums count the calculated bands' states within 1.2 eV of the band edges, with BoltzTraP2's limit on the Fermi function's argument (fd._FD_XMAX) set to 60. For the second set, our script finds the mean squared velocity at each energy in bins of 0.005 meV, on up to eight randomly shifted k-meshes.", "BoltzTraP2 interpolated the bands from 200 k-points that symmetry leaves distinct, and misses further points near the edges by about 1 meV. The crystal's lattice planes lie up to 8.0 Å apart, so each k-point near a band edge was put on a line of 16 across the zone, at right angles to those planes. As a check, the sums were repeated with lines of half as many, and with a Fourier series that is smoother from one line to the next, each time with other random shifts. That changes the given tables of Seebeck coefficients and conductivities by 2% or less, with a coefficient's size taken as at least 86 μV/K and at most 500. The values along an axis are null wherever it conducts under 2% as well as the best, since the fit's errors of a few meV can exceed the bands' own dispersion along it.", "The values without an axis are for grains of all orientations side by side. In so low a symmetry the axes are the conductivity's principal ones, which are found anew at each doping and temperature. It can conduct under 5% as well along the second and along the third as it does at best, so the coefficient there is of little use.", "The highest power factor is sought among the dopings of 10¹⁷ to 10²¹ per cm³ that give the coefficient the carriers' own sign, and leave the Fermi level within 0.5 eV of the gap. At 600 and 900 K it is still rising at one of those limits.", "The remaining notes are on the crystal's structure and ground state.", "Another structure of this formula, one built by analogy in space group P2_1/c, lies 5 meV per atom below the crystal."]}, "run_times": {"this_property": ["r²SCAN+SOC single point with band energies, 4 runs (18 atoms, 36 k-points): from 11 s (bands at 4 k-points) to 47 s (bands at 49 k-points) on 16 vCPUs, summing to 1.7 min.", "Gaussian-process model of a hybrid's correction to the bands, 3 runs: 2 s each on 4 vCPUs (AMD EPYC), summing to 6 s.", "HSE06+SOC single point with band energies, 2 runs (18 atoms, 12 k-points, light settings): 1.7 min (bands at 12 k-points) and 3.3 min (bands at 18 k-points) on 16 vCPUs (AMD EPYC).", "r²SCAN+SOC single point with band energies, 2 runs (18 atoms, 36 k-points, bands at 71 k-points): 2.9 to 3.1 min each on 16 vCPUs (Intel Xeon).", "BoltzTraP2, band interpolation and Boltzmann transport, 3 runs (18 atoms, 44 bands): from 1.7 min (104 irreducible k-points) to 1.8 min (200 irreducible k-points) on 4 vCPUs (AMD EPYC), summing to 5.3 min.", "BoltzTraP2, band interpolation and search for valleys (18 atoms, 44 bands, 64 irreducible k-points): 4 s on 4 vCPUs (AMD EPYC).", "Together these used 3.7 vCPU-hours."]}}